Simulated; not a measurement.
{"material": "amorphous In₅₆Sn₂₆Si₁₈ oxide", "nominal_atomic_percent": {"In": 20.59, "O": 63.24, "Si": 6.62, "Sn": 9.56}, "how_its_cells_were_made": "The learned potential PET-MAD-S 1.6 cooled 6 melts of about 99 atoms (starting temperature 3200 to 4000 K) at 70 to 89 K/ps, with its pressure corrected to DFT's, to 45% of their starting temperature, and then to 300 K in a few ps. VASP, in r²SCAN+rVV10 without spin, then relaxed each glass's atoms and volume at 0 K. Springs kept the hot anions from pairing. So fast a quench leaves more disorder than a real glass has, and the composition may really crystallise or unmix.", "cell": "Number 5 of 6. One cell's values scatter about the glass's.", "atoms_in_the_cell": {"In": 20, "O": 62, "Si": 7, "Sn": 9}, "structure": {"method": "A learned potential's quench, last relaxed in r²SCAN+rVV10 by our DFT code.", "cubic_cell_side_angstrom": 10.748, "positions_angstrom": {"In": [[4.78, 1.62, 2.12], [1.79, 7.25, 5.8], [5.03, 1.89, 5.47], [7.7, 4.24, 7.18], [0.89, 7.05, 2.82], [1.35, 1.69, 2.74], [8.67, 0.85, 2.53], [10.63, 9.54, 0.41], [5.3, 5.01, 9.18], [10.56, 2.1, 8.91], [9.07, 6.88, 5.67], [5.67, 6.6, 3.15], [8.18, 10.46, 9.66], [2.61, 10.31, 6.82], [6.2, 9.32, 7.18], [10.63, 4.44, 0.55], [3.33, 4.44, 3.99], [10.49, 9.19, 7.86], [5.06, 0.72, 9.4], [2.76, 7.45, 9.03]], "O": [[4.77, 7.18, 8.88], [2.86, 9.05, 5.06], [6.75, 9.05, 9.26], [10.08, 5.06, 9.17], [6.73, 7.88, 1.62], [1.77, 8.88, 10.32], [3.62, 3.55, 5.86], [2.01, 1.59, 8.18], [3.1, 2.74, 2.73], [7.5, 0.2, 7.66], [5.7, 5.1, 7.16], [4.7, 9.73, 0.13], [2.43, 8.54, 2.46], [9.55, 8.26, 9.55], [4.56, 2.79, 8.74], [6.47, 0.43, 2.53], [5.87, 7.64, 6.14], [1.64, 5.68, 1.22], [8.34, 2.87, 3.21], [10.22, 0.06, 9.2], [4.9, 5.69, 4.79], [1.84, 5.86, 4.24], [9.08, 5.84, 0.64], [8.95, 2.42, 7.61], [0.06, 3.33, 2.29], [6.69, 3.1, 1.14], [1.06, 2.99, 10.36], [8.88, 4.71, 5.49], [4.13, 5.42, 2.29], [3.07, 1.08, 5.51], [10.61, 0.47, 3.41], [10.15, 8.07, 1.81], [3.73, 1.36, 0.23], [0.1, 8.11, 4.69], [9.12, 2.73, 10.63], [1.72, 8.56, 7.59], [6.89, 1.35, 10.1], [4.88, 8.57, 3.42], [3.79, 7.14, 0.46], [8.54, 9.74, 3.55], [7.56, 7.45, 4.03], [9.89, 5.84, 3.31], [5.68, 3.02, 3.55], [7.16, 5.18, 2.69], [1.27, 0.31, 1.08], [0.7, 3.73, 7.47], [1.86, 5.6, 8.94], [8.17, 6.26, 7.59], [8.78, 0.91, 5.37], [6.74, 6.27, 10.24], [0.83, 2.92, 4.74], [0.52, 10.67, 6.42], [3.52, 10.71, 2.81], [3.44, 6.54, 6.8], [3.73, 4.54, 10.61], [8.99, 8.88, 6.42], [5.86, 10.54, 5.34], [8.86, 10.51, 0.83], [0.18, 6.34, 6.93], [4.43, 10.31, 7.86], [6.79, 2.43, 6.37], [7.14, 3.89, 9.3]], "Si": [[0.55, 5.24, 8.08], [4.97, 6.31, 6.31], [7.52, 2.82, 10.45], [8.04, 1.39, 6.7], [6.96, 3.6, 2.71], [3.25, 5.69, 0.96], [3.4, 9.25, 3.57]], "Sn": [[6.62, 9.56, 3.77], [8.61, 6.48, 9.51], [5.66, 7.95, 10.56], [8.52, 6.95, 2.24], [1.95, 2.58, 6.35], [10.01, 10.04, 4.95], [9.98, 3.95, 4.02], [2.87, 9.93, 0.86], [2.89, 2.82, 9.76]]}}, "density": {"method": "The volume that VASP's r²SCAN+rVV10 gave after the learned potential's quench.", "known_error": "It was 4% from the measured density (root mean square) in 45 oxide glasses and dense films.", "g_per_cm3": 6.09}, "thermal_conductivity": {"method": "Calculated by the harmonic theory of Allen and Feldman, in r²SCAN+rVV10 without spin, by our plane-wave PAW DFT code. That relaxed the cell's atoms again at its volume, to 0.003 eV/Å, and found its force constants by perturbation theory, at 500 eV and Γ. They were interpolated to 4×4×4 wavevectors, with the long-ranged forces of the Born charges. A mode's diffusivity sums its couplings to the others by the heat flux, and we gave that sum's delta function a Gaussian's standard deviation of 1.1 meV, which is four spacings of the lower half of the modes. The modes have Bose–Einstein statistics, and the structure is frozen at every temperature. Anharmonicity, the long free paths of sound waves, any electrons' heat and a film's interfaces are left out.", "known_error": "It usually reads low, and it failed its check on films. For about 55 bulk oxide glasses at room temperature, it gave a median 0.8 of the measured value, and 0.65 to 1.1 for eight in ten. About a quarter of those were measured as diffusivities, which we multiplied by our own heat capacities. For 19 oxide and nitride films the median was 0.8 too, but that range was 0.5 to 1.6, and it predicted the changes between one laboratory's films no better than assuming none. In–Zn and In–Ga–Zn oxides read 0.45 to 0.75, and no oxide of Hf or Zr could be checked. Other temperatures are nearly unchecked, and the cold values can be much lower still, as Si₃N₄'s was at 100 K.", "at_300_k_w_per_m_k": 0.74, "along_x_y_and_z_at_300_k_w_per_m_k": [0.768, 0.73, 0.723], "by_temperature_w_per_m_k": {"100 K": 0.433, "150 K": 0.559, "200 K": 0.643, "250 K": 0.7, "300 K": 0.74, "400 K": 0.79, "500 K": 0.818, "600 K": 0.835}}, "dielectric_response": {"method": "Perturbation theory in r²SCAN+rVV10 by our DFT code, on a shifted 2×2×2 mesh, with the ions' part from the harmonic modes at Γ. One soft mode can dominate that part in a cell.", "known_error": "These weren't themselves checked against measurements. In 356 oxide cells both constants were a median 2% above those of a method in VASP, whose static constant erred by about 25% against measured oxides. That one was 1.6 to 1.8 times too high for five of nine films with much La or Zr, and only 0.4 to 0.6 of the four highest measured constants, those of Nb₂O₅, SrTa₂O₆, LaLuO₃ and a bismuth borate.", "electronic_dielectric_constant": 3.97, "static_dielectric_constant": 15.0, "mean_born_charges_e": {"In": 3.34, "O": -2.03, "Si": 3.37, "Sn": 3.96}}, "run_times": ["r²SCAN+rVV10 relaxation, perturbation theory with a field and Allen–Feldman sums in our DFT code (98 atoms): 749 s on 16 vCPUs (AMD EPYC)."]}